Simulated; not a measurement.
{"formula": "MnPt2Zn2", "space_group": "Cmmm", "property": "relaxed structure and formation energy", "method": {"name": "r²SCAN", "program": "our DFT code", "known_error": "On magnetic metals in our tests, it missed measured formation enthalpies by 0.08 eV per atom and volumes by 2% on average. Its competing phases and elements may have used any of our builds. Put on one zero, their energies agreed within 0.13 meV per atom in nine of ten, but about one magnetic run in fifty ended in another state."}, "notes": ["A learned potential took the relaxation's first steps, and DFT finished it. No distortion of lower symmetry was looked for, except any that an order of spins or orbitals brings, so the crystal may be unstable against one.", "The values with spin–orbit coupling rest on a further run, with no atom moved and the spins started along c. All the others leave it out. In our tests on six compounds, our DFT code and VASP differed by 0.01 eV per atom on average in the coupling's effect on the formation energy.", "The hull is built from a list of measured and predicted phases of these elements, in the same method. Most of those were relaxed by a learned potential and then loosely by DFT, which in a few left the potential's cell as it was.", "In our tests the cohesive energies of 22 transition metals missed by 0.4 eV per atom on average, and a compound carries its elements' errors in proportion.", "The states at the Fermi level are averaged over about 0.1 eV.", "The formation energy is relative to antiferromagnetic δ-Mn (lower in r²SCAN than its usual form), fcc Pt and hcp Zn.", "Our list of phases has no other structure of this formula, so none was compared.", "r²SCAN can give a metal moments that are too large, or that the real one lacks, and can choose the wrong order."], "values": {"formation_energy_eV_per_atom": -0.534, "energy_above_hull_meV_per_atom": 77, "cohesive_energy_eV_per_atom": 4.04, "band_gap_eV": 0.0, "states_at_fermi_level_per_eV_per_atom": 0.3, "unenhanced_sommerfeld_coefficient_mJ_per_K2_per_mol_of_atoms": 0.71, "density_g_per_cm3": 13.27, "volume_Å3_per_atom": 14.42, "magnetic_order": "antiferromagnetic", "kind_of_order_is_decided_in_this_method": true, "net_moment_μB_per_formula_unit": 0.0, "formation_energy_with_spin_orbit_eV_per_atom": -0.511, "band_gap_with_spin_orbit_eV": 0.0, "states_at_fermi_level_with_spin_orbit_per_eV_per_atom": 0.31, "dimensions_of_bonding": 3, "is_polar": false, "nearest_neighbours_Å": {"Zn–Zn": 2.43, "Mn–Zn": 2.64, "Pt–Zn": 2.64}, "neighbours": {"Mn": "2 Zn at 2.64 Å, 2 Mn at 2.77 Å and 8 Pt at 2.80 Å [cuboctahedron]", "Pt": "6 Zn (4 at 2.64 and 2 at 2.98 Å), 3 Pt (2 at 2.77 and 1 at 2.96 Å) and 4 Mn at 2.80 Å", "Zn": "4 Zn (2 at 2.43 and 2 at 2.77 Å), 1 Mn at 2.64 Å and 6 Pt (4 at 2.64 and 2 at 2.98 Å)"}, "lowest_mixture_of_other_formulas": [{"formula": "PtZn2", "space_group": "Cmcm", "share_of_atoms": 0.6, "formation_energy_eV_per_atom": -0.512, "structure_is_from": "Alexandria"}, {"formula": "MnPt", "space_group": "P4/mmm", "share_of_atoms": 0.4, "formation_energy_eV_per_atom": -0.76, "structure_is_from": "the Materials Project"}], "energy_above_that_mixture_meV_per_atom": 77}, "structure": {"cell": {"a": 3.85, "b": 13.502, "c": 2.773}, "sites": [["Mn", "2a", 0, 0, 0], ["Pt", "4j", 0, 0.3903, 0.5], ["Zn", "4i", 0, 0.1954, 0]], "relaxed_in": "r²SCAN", "before_relaxation": {"source": "a calculated one from the Alexandria database", "space_group": "Cmmm", "cell": {"a": 3.912, "b": 13.461, "c": 2.802}, "sites": [["Mn", "2a", 0, 0, 0], ["Pt", "4j", 0, 0.3907, 0.5], ["Zn", "4i", 0, 0.1944, 0]]}}, "run_times": {"relaxation_and_ground_state": ["The learned potential PET-OMat, first guess at the structure, which DFT may not use (5 atoms): 8 s on 4 vCPUs (AMD EPYC).", "Our DFT code, r²SCAN single point, 12 runs (spin-polarised): from 6 s (5 atoms, 120 k-points) to 53 s (5 atoms, 1,152 k-points) on 4 vCPUs, summing to 4.2 min.", "Our DFT code, r²SCAN single point, 9 runs (spin-polarised): from 7 s (10 atoms, 336 k-points, light settings) to 53 s (20 atoms, 400 k-points) on 16 vCPUs, summing to 3.8 min.", "Our DFT code, r²SCAN relaxation, 7 runs (spin-polarised): from 14 s (5 atoms, 576 k-points, 7 steps) to 1.8 min (20 atoms, 400 k-points, 5 steps) on 16 vCPUs, summing to 5.2 min.", "Our DFT code, r²SCAN single point with band energies (10 atoms, 800 k-points, bands at 249 k-points, spin-polarised): 33 s on 16 vCPUs (Intel Xeon).", "Our DFT code, r²SCAN single point with density of states (10 atoms, 144 k-points, 1,152-point k-mesh for the density of states, spin-polarised): 8 s on 16 vCPUs (AMD EPYC).", "Our DFT code, r²SCAN+SOC single point with density of states (10 atoms, 144 k-points, 1,152-point k-mesh for the density of states): 37 s on 16 vCPUs (AMD EPYC).", "Together these used 3.0 vCPU-hours."]}}